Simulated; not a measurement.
{"formula": "Fe4Rh2Pd3", "space_group": "P-3m1", "property": "relaxed structure and formation energy", "method": {"name": "r²SCAN", "program": "dft", "known_error": "On magnetic metals in our tests, it missed measured formation enthalpies by 0.08 eV per atom and volumes by 2% on average. Its competing phases and elements may have used any of our builds. Put on one zero, their energies agreed within 0.13 meV per atom in nine of ten, but about one magnetic run in fifty ended in another state."}, "notes": ["A learned potential took the relaxation's first steps, and DFT finished it. No distortion of lower symmetry was looked for, except any that an order of spins or orbitals brings, so the crystal may be unstable against one.", "The hull is built from a list of measured and predicted phases of these elements, in the same method. Most of those were relaxed by a learned potential and then loosely by DFT, which in a few left the potential's cell as it was.", "In our tests the cohesive energies of 22 transition metals missed by 0.4 eV per atom on average, and a compound carries its elements' errors in proportion.", "The states at the Fermi level are averaged over about 0.1 eV.", "A label such as Fe1 counts that element's sites, in the structure's order.", "The formation energy is relative to ferromagnetic bcc Fe, fcc Rh and fcc Pd (ferromagnetic in r²SCAN, unlike the real metal; the moments lower that metal by about 10 meV per Pd atom).", "Our list of phases has no other structure of this formula, so none was compared.", "r²SCAN puts the magnetic metals Cr, Fe and Co too low in energy beside many of their compounds, so one that has been made can seem unstable, most of all where that element is among its competing phases. In our tests, the formation energies of CoSb, Co₂P, Zr₂Co, HfCo₂, FeGe, FeSi and Cr₃Si lay about 0.1 to 0.2 eV per atom above measured ones, but those of Pt's alloys with Cr or Fe (CrPt₃, FePt, FePt₃ and Fe₃Pt) lay about as far below.", "The calculation leaves out spin–orbit coupling, which is strong on Rh, and can change or remove the moments, and with them the order and any gap.", "r²SCAN can give a metal moments that are too large, or that the real one lacks, and can choose the wrong order."], "structure": {"cell": {"a": 4.276, "c": 7.871}, "sites": [["Fe", "2c", 0, 0, 0.3439], ["Fe", "2d", "1/3", "2/3", 0.1068], ["Rh", "2d", "1/3", "2/3", 0.7868], ["Pd", "1a", 0, 0, 0], ["Pd", "2d", "1/3", "2/3", 0.4232]], "relaxed_in": "r²SCAN", "before_relaxation": {"source": "a calculated one from the Alexandria database", "space_group": "C2/m", "cell": {"a": 7.313, "b": 4.383, "c": 7.909, "beta": 93.16}, "sites": [["Fe", "4i", 0.002, 0, 0.3421], ["Fe", "4i", 0.3337, 0, 0.8963], ["Rh", "4i", 0.3326, 0, 0.216], ["Pd", "2a", 0, 0, 0], ["Pd", "4i", 0.333, 0, 0.5751]]}}, "values": {"formation_energy_eV_per_atom": -0.117, "energy_above_hull_meV_per_atom": 77, "cohesive_energy_eV_per_atom": 4.77, "band_gap_eV": 0.0, "states_at_fermi_level_per_eV_per_atom": 0.73, "unenhanced_sommerfeld_coefficient_mJ_per_K2_per_mol_of_atoms": 1.72, "density_g_per_cm3": 9.97, "volume_Å3_per_atom": 13.85, "magnetic_order": "ferromagnetic", "kind_of_order_is_decided_in_this_method": true, "net_moment_μB_per_formula_unit": 16.24, "dimensions_of_bonding": 3, "is_polar": false, "nearest_neighbours_Å": {"Fe–Fe": 2.46, "Fe–Pd": 2.49, "Fe–Rh": 2.52}, "neighbours": {"Fe1": "1 Fe at 2.46 Å, 4 Pd (3 at 2.55 and 1 at 2.71 Å) and 3 Rh at 2.67 Å", "Fe2": "4 Pd (1 at 2.49 and 3 at 2.61 Å), 4 Rh (1 at 2.52 and 3 at 2.61 Å) and 3 Fe at 2.99 Å", "Rh": "7 Fe (1 at 2.52, 3 at 2.61 and 3 at 2.67 Å) and 7 Pd (1 at 2.86, 3 at 2.97 and 3 at 2.99 Å)", "Pd1": "8 Fe (6 at 2.61 and 2 at 2.71 Å) and 6 Rh at 2.99 Å", "Pd2": "4 Fe (1 at 2.49 and 3 at 2.55 Å), 3 Pd at 2.75 Å and 4 Rh (1 at 2.86 and 3 at 2.97 Å)"}, "lowest_mixture_of_other_formulas": [{"formula": "FePd2", "space_group": "I4/mmm", "share_of_atoms": 0.5, "formation_energy_eV_per_atom": -0.161, "structure_is_from": "Alexandria"}, {"formula": "Fe9Rh7", "space_group": "Pm-3m", "share_of_atoms": 0.444, "formation_energy_eV_per_atom": -0.226, "structure_is_by_analogy": true}, {"formula": "FeRh", "space_group": "Pm-3m", "share_of_atoms": 0.056, "formation_energy_eV_per_atom": -0.235, "structure_is_from": "the Materials Project"}], "energy_above_that_mixture_meV_per_atom": 77}, "notes_on_the_results": {"notes": ["The crystal's relaxation began in space group C2/m with 9 atoms in the primitive cell, and ended within 0.03 Å of the higher symmetry of space group P-3m1."]}, "run_times": {"relaxation_and_ground_state": ["The learned potential PET-OMat, first guess at the structure, which DFT may not use (9 atoms): 10 s on 4 vCPUs (AMD EPYC).", "r²SCAN single point, 7 runs (9 atoms): from 9 s (96 k-points, spin-polarised) to 57 s (256 k-points, spin-polarised, light settings) on 4 vCPUs, summing to 3.5 min.", "r²SCAN single point, 14 runs (spin-polarised): from 9 s (18 atoms, 128 k-points, light settings) to 34 s (18 atoms, 384 k-points) on 16 vCPUs, summing to 4.6 min.", "r²SCAN relaxation, 5 runs (spin-polarised): from 25 s (9 atoms, 324 k-points, 7 steps) to 61 s (9 atoms, 784 k-points, 3 steps) on 16 vCPUs, summing to 3.0 min.", "r²SCAN single point with band energies, 2 runs (9 atoms, 784 k-points, bands at 234 k-points, spin-polarised): 29 to 56 s each on 16 vCPUs.", "Together these used 2.7 vCPU-hours."]}}